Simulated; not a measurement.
{"title": "A matched pair for the selective deposition of Si: SiH₄, with no inhibitor, on H-terminated Si and on SiO₂", "precursor": "SiH₄ [silane]", "series": ["Selective deposition: SiH₄ [silane], with no inhibitor, on two surfaces. The first is each member in turn, and the second is amorphous SiO₂ with 4.1 OH per nm²", "Selective deposition: each precursor, with no inhibitor, on two surfaces. The first is Si(100)-(2×1), with one H on each dimer atom, and the second is amorphous SiO₂ with 4.1 OH per nm²"], "method": "Plane-wave PAW DFT, on periodic slabs. Learned potentials quenched any glass and proposed the poses and paths, and r²SCAN+rVV10 refined the lowest, so it gives the structures, bond lengths and charges. The other functionals' energies are single points on those structures, with hybrids only where the slab has a gap. A lower pose or path may exist, and only a few sorts of first reaction were searched.", "known_errors": "Such calculations failed our test of whether they predict a measured selectivity. A kinetic rule, which we fixed beforehand, turned their energies into a call of growth on one surface, on the other, or with no selectivity. It was right for 22 of 50 published cases (44%), where always saying “no selectivity” is right for 25. Of the 25 selective cases it got 6 and had 3 backwards, and it called 9 of the other 25 selective. Where all the functionals agreed it was right for 19 of 38. On 24 further cases it got 11, as does that same guess. This tests the slabs, the energies and that rule together, and says nothing of any one energy's accuracy. The simpler comparisons of rates that are given here weren't tested themselves, and neither they nor the methods' agreement should be read as a forecast of whether or where a film grows. Each surface is one small, ideal patch, which is taken to stay as it is. A rate is that of the most reactive site that was found, however scarce, so a face with few such sites can seem as reactive as one with many. Steps, grain boundaries, dirt, later reactions, the precursor's decomposition in the gas and the growth of nuclei are left out, so a ratio of first steps' rates isn't a film's selectivity. This method's transition states missed our check against measurements: r²SCAN+rVV10 put 18 of 19, mostly of small molecules on silicon and metals, lower against the gas than experiments do, and was off by 0.38 eV on average (76% of their mean size, or 3.7 decades in a rate at 250 °C), and rev-vdW-DF2 by 0.30 eV (59%). A second check judged r²SCAN+rVV10's mean errors by pass marks that we fixed beforehand. Its measurements are mostly of small molecules, and its desorptions mostly of weakly bound ones, near 200 K. The 55 free-energy barriers to desorption from metals were 22% off, mostly too high, which passes, but is no better than guessing one value for all (rev-vdW-DF2 was 30% off, mostly too low, and misses). Without Au and Ag r²SCAN+rVV10's error is 32%, which would miss. The 31 on bare oxides and graphite were 18% off, which passes (rev-vdW-DF2 was 29% off, and misses). The 20 prefactors of desorption were 1.5 decades off, mostly too high, which only just passes, but is no better than guessing one value for all. The 16 free-energy barriers to a first reaction on metals were 26% off, mostly too low, which misses (rev-vdW-DF2 was 26% off, mostly too low, and misses). The 14 free-energy barriers to a layer's decomposition on metals were 51% off, mostly too high, which misses, and is no better than guessing one value for all (rev-vdW-DF2 was 50% off, and misses). The worst was four times too high, in a perfect layer that left its fragments no free site, and 3 more layers gave no value. The 10 chances that a precursor reacts at a collision were 4.2 decades off, too high in 8, which misses, and is no better than guessing one value for all (rev-vdW-DF2 was 4.0 decades off, too high in 8, and misses). About half of those references are our estimates from the dose that saturates a face, whereas the calculation is for its best site. The 12 chances that H₂ or CH₄ reacts at a collision with a metal were 1.6 decades off, too high in 12, which passes (rev-vdW-DF2 was 1.0 decades off, too high in 10, and passes). The 43 full layers' densities were 27% off, which misses. On metals the outcome was right for 42 of 43 molecules that react on heating, and 18 of 27 that leave whole, which misses. Another 5 of its slowest cases hadn't ended. No rate was checked for a precursor of Mo, Ru or Hf, on a native oxide, or for any precursor on a layer. Our H-terminated Si(100) is taken to keep all its H, but a dimer's loss of H₂ costs only 2.2 eV on average in r²SCAN+rVV10. So a hot face has some bare dimers, whose reactions are left out, and can outweigh those that are given. The SiO₂ slab isn't in its lowest form. The values here count from the slab as it was prepared, unless they say otherwise.", "definitions": "Energies are electronic ones, in eV, with no zero-point term. A binding energy, a top and a reaction energy count from the surface and the molecule apart, and are negative where they lie lower. A reaction's top is its highest saddle, or what stands in for one, and its products may lie higher still. Its barrier is that top above the whole molecule's bound state, as it's given. No barrier was searched between that state and the gas or a path's start, so the desorption barrier is taken as the binding's size. A reaction's values are those of the site where its path was followed, and its product may lie lower at another. A table of the fastest reaction's rates takes each method's own fastest at each temperature. A star marks what is bound to the surface, and ·H a molecule or ligand that has taken up a hydrogen.", "rates": {"about": "Rates are by transition-state theory, from each named method's energies on r²SCAN+rVV10's structures, with a value for each temperature. The spread is the range of the methods' logarithms. rev-vdW-DF2 and optB88-vdW are close kin, so their agreement shows little. Gases are ideal, with their translation, rigid rotation, symmetry number and spin. Calculated vibrations are r²SCAN+rVV10's harmonic ones, of the whole molecule and of the surface's light atoms that it engages. A small imaginary one counts as real, and any under 50 cm⁻¹ is raised to that. Estimated vibrations come from a rule of ours, which turns a gas's rigid motions into soft vibrations and is fitted to calculated ones, so their prefactors are only typical ones. On 919 calculated states, most of them outside that fit, it misses the free energy's thermal part by 12% on average (about 13-fold in a rate at 280 °C), and by far more with bulky ligands, so it's shifted to match a like calculated state where there is one. Every site is taken to cover 0.2 nm², to match the calculated one, to ignore its neighbours and to trap each molecule that strikes it while it's empty. Desorption follows from that by detailed balance. “At once” marks a constant over kT/h, about 10¹³ s⁻¹, where this theory fails and no spread is given. A reaction's rate is how fast an unreacted site is converted for good, if that were its only reaction. A product can fall back until its by-product leaves, or until a further step uses it up, which is assumed to take a second. Only the time that a site spends unreacted is counted, so a rate can exceed that step's. The rate includes the wait for a molecule, so it can't exceed the collisions, and methods that all reach that limit may still differ on the barrier. Tunnelling, other conformers and a weakly bound molecule's free gliding are left out, so the spread isn't the whole error. These are single steps on an ideal face, and not rates of growth.", "celsius": [400, 500, 600], "pressures_Pa": {"precursor": 10}}, "surfaces": {"H-terminated Si": {"is": "Si(100)-(2×1), with one H on each dimer atom", "note": "This is the flat monohydride, whereas a wafer that was last cleaned in HF is rougher and richer in H.", "slab's_band_edges_from_the_vacuum_eV": {"r²SCAN+rVV10": {"highest_filled": -5.24, "lowest_empty": -3.56}, "HSE06-D3(BJ)": {"highest_filled": -5.49, "lowest_empty": -3.37}}}, "SiO₂": {"is": "amorphous SiO₂ with 4.1 OH per nm²", "note": "This is one patch of 1.5 nm² of one glass, whose sites differ from each other and from other patches'. It has strained small rings, and hollows about 5 Å deep.", "slab's_band_edges_from_the_vacuum_eV": {"r²SCAN+rVV10": {"highest_filled": -8.15, "lowest_empty": -1.93}, "HSE06-D3(BJ)": {"highest_filled": -9.09, "lowest_empty": -1.75}}}}, "precursor_on_the_clean_surfaces": {"H-terminated Si": {"cell": "1.18 nm², 80 atoms before the gas, 2×2 k-points and 510 eV", "whole_molecule": {"held_by": "no bond or hydrogen bond, going by distances", "shortest_distances_Å": {"its Si to the face's H": 2.96}, "binding_energy_eV": {"r²SCAN+rVV10": -0.19, "rev-vdW-DF2": -0.2, "optB88-vdW": -0.27, "HSE06-D3(BJ)": -0.29, "ωB97M-V": -0.26, "spread": "0.10 eV (53%)"}, "vibrations": "calculated", "desorption": {"log10_rate_constant_per_second": {"r²SCAN+rVV10": ["at once", "at once", "at once"], "rev-vdW-DF2": [13.1, 13.2, 13.2], "optB88-vdW": [12.6, 12.7, 12.8], "HSE06-D3(BJ)": [12.5, 12.6, 12.7], "ωB97M-V": [12.7, 12.8, 12.8]}}}, "fastest_reaction_by_r²SCAN+rVV10_at_500_C": {"equation": "SiH₄ → SiH₃* + H*, opening one of the face's Si–Si bonds", "sort": "scission of its Si–H bond", "lengths_at_its_top_Å": {"Si–H, parting": 1.57, "Si–Si, parting": 3.34, "Si–Si, forming": 3.02, "H–Si, forming": 1.66}, "barrier_eV": {"r²SCAN+rVV10": 2.35, "rev-vdW-DF2": 2.25, "optB88-vdW": 2.28, "HSE06-D3(BJ)": 2.3, "ωB97M-V": 2.48, "spread": "0.23 eV (10%)"}, "top_eV": {"r²SCAN+rVV10": 2.16, "rev-vdW-DF2": 2.05, "optB88-vdW": 2.01, "HSE06-D3(BJ)": 2.01, "ωB97M-V": 2.21, "spread": "0.20 eV (9%)"}, "reaction_energy_eV": {"r²SCAN+rVV10": -0.22, "rev-vdW-DF2": -0.21, "optB88-vdW": -0.3, "HSE06-D3(BJ)": -0.34, "ωB97M-V": -0.28, "spread": "0.13 eV (59%)"}, "vibrations": "calculated", "log10_prefactor_per_second_at_500_C": 12.2}, "log10_rate_of_the_fastest_reaction_per_site_per_second": {"r²SCAN+rVV10": [-13.8, -11.7, -10.1], "rev-vdW-DF2": [-13.0, -10.9, -9.7], "optB88-vdW": [-12.7, -10.7, -9.3], "HSE06-D3(BJ)": [-12.7, -10.6, -9.2], "ωB97M-V": [-14.2, -12.0, -10.3], "spread": [1.5, 1.4, 1.1]}, "other_reactions": [{"equation": "Si–H* + SiH₄ → Si–SiH₃* + H₂", "r²SCAN+rVV10": {"top_eV": 2.28}}]}, "SiO₂": {"cell": "1.45 nm², 101 atoms before the gas, 1×1 k-points and 540 eV", "whole_molecule": {"held_by": "no bond or hydrogen bond, going by distances", "shortest_distances_Å": {"its Si to the face's O": 3.23}, "bader_charge_of_the_bound_molecule_e": 0.01, "binding_energy_eV": {"r²SCAN+rVV10": -0.33, "rev-vdW-DF2": -0.31, "optB88-vdW": -0.44, "HSE06-D3(BJ)": -0.41, "ωB97M-V": -0.37, "spread": "0.13 eV (39%)"}, "vibrations": "calculated", "desorption": {"log10_prefactor_per_second_at_500_C": 13.7, "log10_rate_constant_per_second": {"r²SCAN+rVV10": [12.5, 12.7, 12.8], "rev-vdW-DF2": [12.6, 12.8, 12.9], "optB88-vdW": [11.7, 11.9, 12.1], "HSE06-D3(BJ)": [11.9, 12.1, 12.3], "ωB97M-V": [12.2, 12.4, 12.5], "spread": [0.9, 0.9, 0.8]}}}, "fastest_reaction_by_r²SCAN+rVV10_at_500_C": {"equation": "O–H* + SiH₄ → O–SiH₃* + H₂", "sort": "exchange of its H with the face's O–H", "lengths_at_its_top_Å": {"O–H, parting": 1.19, "Si–H, parting": 1.71, "H–H, forming": 1.03, "Si–O, forming": 1.83}, "barrier_eV": {"r²SCAN+rVV10": 1.5, "rev-vdW-DF2": 1.48, "optB88-vdW": 1.55, "HSE06-D3(BJ)": 1.64, "ωB97M-V": 1.82, "spread": "0.34 eV (23%)"}, "top_eV": {"r²SCAN+rVV10": 1.17, "rev-vdW-DF2": 1.17, "optB88-vdW": 1.12, "HSE06-D3(BJ)": 1.23, "ωB97M-V": 1.45, "spread": "0.33 eV (28%)"}, "desorption_barrier_of_the_by_product_eV": {"r²SCAN+rVV10": 0.03, "rev-vdW-DF2": 0.03, "optB88-vdW": 0.04, "HSE06-D3(BJ)": 0.05, "ωB97M-V": 0.03, "spread": "0.02 eV"}, "vibrations": "calculated", "log10_prefactor_per_second_at_500_C": 10.7}, "log10_rate_of_the_fastest_reaction_per_site_per_second": {"r²SCAN+rVV10": [-7.2, -6.1, -5.2], "rev-vdW-DF2": [-7.1, -6.1, -5.2], "optB88-vdW": [-6.7, -5.7, -4.9], "HSE06-D3(BJ)": [-7.6, -6.5, -5.6], "ωB97M-V": [-9.2, -7.9, -6.8], "spread": [2.5, 2.2, 1.9]}}}, "comparison": {"about": "These are calculated steps on ideal slabs, and no forecast of whether or where a film grows, even where the methods agree. A rule that we built on such steps called 22 of 50 published cases of selective deposition rightly (44%), where always saying “no selectivity” gets 25. What follows comes from the same states as the rates above. The precursor's uptake is how often an empty site gains it for at least a second. Where the bound molecule stays that long, every collision is assumed to count, less any that a calculated saddle before that state turns back. Otherwise it's the collisions times the chance of its likeliest reaction that leaves its central atom there. It has a range where a product can fall back or carry that atom off, or where the whole molecule, if it ignored its neighbours, would fill most sites but leaves within a second, as the further step that uses that state up takes a second or no time. Where r²SCAN+rVV10 has a by-product leave within that second, its calculated exit is the further step, and gives no range.", "log10_of_the_precursor's_uptake_on_H-terminated Si_over_that_on_SiO₂": {"r²SCAN+rVV10": [-6.7, -5.6, -4.8], "rev-vdW-DF2": [-5.8, -4.8, -4.5], "optB88-vdW": [-6.0, -5.0, -4.4], "HSE06-D3(BJ)": [-5.1, -4.2, -3.7], "ωB97M-V": [-5.0, -4.1, -3.4], "spread": [1.7, 1.5, 1.4]}, "at_500_C": "By r²SCAN+rVV10, on H-terminated Si the precursor is taken up by reacting (SiH₄ → SiH₃* + H*, opening one of the face's Si–Si bonds), at under 10^-10 s⁻¹. On H-terminated Si every H is taken to stay, but some may leave as H₂ at this temperature, and the uptake at the freed atoms, which is left out, could be far faster and so overturn any lead of the other face's. On SiO₂ the precursor is taken up by reacting (O–H* + SiH₄ → O–SiH₃* + H₂), at about 10^-6 s⁻¹. Its calculated uptake is at least tenfold faster on SiO₂ by all 5 methods. It's under 10^-4 s⁻¹ on both by all 5 methods."}, "run_times": {"about": "Measured hours of all the calculations that this pair draws on, most of which other records share. A card is a GPU.", "programs": ["dft", "dft", "PET-MAD-S 1.6.0", "simple-dftd3 1.7"], "r²SCAN+rVV10": {"core_hours": 78.28}, "rev-vdW-DF2": {"core_hours": 3.57}, "optB88-vdW": {"core_hours": 2.96}, "HSE06-D3(BJ)": {"core_hours": 17.58, "card_hours": 0.01}, "ωB97M-V": {"core_hours": 74.4, "card_hours": 0.02}, "searches, and other runs": {"core_hours": 56.75, "card_hours": 0.06}}}